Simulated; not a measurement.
{"formula": "Cs3Ag2AcF9", "space_group": "P-3m1", "property": "Bader charges", "method": {"name": "r²SCAN, with Bader's analysis of the density", "program": "our DFT code", "known_error": "In our tests on over 100 crystals, our DFT code's and VASP's mean charges of an element differed by 0.01 e in the median, and by about 0.3 e at most, in perchlorates, where our DFT code's match a calculation with all the electrons."}, "notes": ["Sites are numbered by element in the order of the structure's list, and are given only where an element's atoms differ by 0.05 e or more.", "A Bader charge is not an oxidation state: in a salt it's usually smaller, and in an alloy it also counts how the atoms share the space.", "Our own script averages the atoms' charges, and gives any maximum of the density on a bond between two like atoms of a non-metal or metalloid to those atoms.", "Electrons between the atoms, as in an electride, count as an atom's unless the density has a maximum there.", "The values leave out spin–orbit coupling.", "The remaining notes are on the crystal's structure and ground state.", "Without a U, r²SCAN can turn an insulating oxide or halide with moments into a metal.", "r²SCAN can give a metal moments that are too large, or that the real one lacks, and can choose the wrong order."], "caution": "The crystal's structure or ground state is in some doubt; see the notes after the results.", "values": {"mean_charges_e": {"Cs": 0.92, "Ag": 1.02, "Ac": 2.42, "F": -0.8}, "charges_of_unlike_sites_e": {"F1": -0.76, "F2": -0.82}, "mean_basin_volumes_Å3": {"Cs": 34.8, "Ag": 16.5, "Ac": 22.0, "F": 16.3}}, "structure": {"cell": {"a": 6.501, "c": 8.369}, "sites": [["Cs", "1a", 0, 0, 0], ["Cs", "2d", "1/3", "2/3", 0.2824], ["Ag", "2d", "1/3", "2/3", 0.8458], ["Ac", "1b", 0, 0, 0.5], ["F", "3e", 0.5, 0, 0], ["F", "6i", 0.1675, 0.8325, 0.6758]], "relaxed_in": "r²SCAN", "starting_structure": "a calculated one from the Alexandria database"}, "ground_state": {"method": "r²SCAN", "program": "our DFT code", "energy_above_hull_meV_per_atom": 72, "magnetic_order": "ferromagnetic", "kind_of_order_is_decided_in_this_method": false}, "notes_on_the_results": {"notes": ["The remaining notes are on the crystal's structure and ground state.", "The magnetic order is undecided, since the lowest states are too close to rank with confidence.", "The Ag ions lie on a symmetry axis and, by a rough count from the net moment, may have their d level partly filled. Uniform strains that split it led to no clearly lower state, but no run started from a Jahn–Teller distortion that alternates from ion to ion. So r²SCAN could have missed a gap that needs such a distortion, or an order of the orbitals or charges.", "The ground state's Fermi level lies about 0.2 eV below a gap of about 3.2 eV, with 1 hole between them for every 15 atoms."]}, "run_times": {"this_property": ["Our DFT code, r²SCAN single point with Bader charges (15 atoms, 288 k-points, spin-polarised): 30 s on 16 vCPUs (Intel Xeon)."]}}